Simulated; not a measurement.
{"subject": "Diffusion of one Na adatom on bare TiN(100)", "series": ["Adatoms on bare TiN(100), in which the adatom changes", "Na adatoms on bare faces of compounds and semiconductors, in which the substrate changes"], "substrate": "The cell has Ti₃₆N₃₆ and one adatom, in 8.96 × 8.96 Å at 90°, and is 21.9 Å high. The slab was cut from the bulk crystal, with 4 atomic layers. The lowest 2 are held at the bulk's places. Its lattice constants are r²SCAN+rVV10's. The clean slab was relaxed in each semilocal method, also from one random shake, which found nothing lower by over 0.02 eV.", "method": {"r²SCAN+rVV10": "Plane-wave PAW in the DFT code, with a cutoff of 510 eV (the middle of a smooth one), 4 × 4 k-points shifted off Γ, Gaussian smearing of 0.15 eV extrapolated to zero, and a dipole correction. Spin is collinear, with a free moment. Each site and saddle is converged to 0.03 eV/Å on DFT's own forces, and each saddle's DFT curvature along its path is negative or nearly zero, unless a doubt says otherwise. Forces had an SCF tolerance of 1e-6 eV an atom, which is looser than the default. Each energy had the default, and the program's search for lower electronic states.", "rev-vdW-DF2": "Converged in the same way in the same cell, with a cutoff of 510 eV. Its points began at r²SCAN+rVV10's, and it had no search of its own for other sites or paths.", "RPBE": "Converged in the same way in the same cell, with a cutoff of 510 eV. Its points began at r²SCAN+rVV10's, and it had no search of its own for other sites or paths.", "search": "The learned potential PET-MAD-S v1.6.0 and then PET-OMAD-S v1.0.0, corrected to this case's 22 r²SCAN+rVV10 points, proposed the structures. From 6 unlike places it found 2 sites and traced 2 paths between sites. Exchange with the surface's atoms isn't covered. Every energy here is DFT's, but which sites a saddle joins, and the stability of each point in other directions, rest on that corrected potential.", "left_out": "The energies have no zero-point or thermal part, and no spin–orbit coupling. The cell is neutral, and the surface has no defects but those named."}, "known_errors": ["Against 87 measured barriers on flat faces, mostly of metals, r²SCAN+rVV10's median error is 26% (0.08 eV), more often too high than too low, which misses our mark of 20%. Between cases that share an adatom or a substrate and differ by over 0.1 eV, it has the right order in 169 of 186 pairs, with a mean error of 47% of the mean difference. The measurements have errors too, and those of different laboratories sometimes differ severalfold. Only 9 of them aren't on metals (Ge(001), Si(001), TiO2(110), graphene), and there the median error is 31% (0.09 eV), or 26% in PBEsol.", "Against 26 measured adsorption energies of metal atoms, nearly all on metals, r²SCAN+rVV10's median error is 26% (0.53 eV; always guessing the measured median gives 15%), and it binds too strongly in 21. That misses our mark of 10%.", "A harder search from other starts, begun on another potential, was made for 19 random cases of this sort (4 slower ones, on the less symmetric faces above all, had not ended, and may do worse). It changed 1 of 18 barriers by over 0.03 eV (+0.12 eV), and 3 more had a value in only one of the searches. Rearranged structures are only met by chance, and it met one over 0.1 eV below the usual search's lowest in 4 of those cases. In one its lowest site was 0.1 eV (3%) lower.", "Thicker or wider slabs of this sort weren't tried with an adatom."], "meanings": "An adsorption energy is from the clean slab and the free atom, and is negative where the atom binds. A barrier for hopping is the highest saddle on the lowest route that was found from the adatom's lowest site to a copy of it, less that site's energy. A structure counts as rearranged, and not as a site, if an atom of the slab has left its place, or if the adatom lies over 2 Å below where it would touch the slab from above (by covalent radii).", "doubts": ["Some of these results are doubtful; see the notes after them."], "energies_eV": {"barrier for hopping, in the easiest direction": {"r²SCAN+rVV10": 0.134, "rev-vdW-DF2": 0.093, "RPBE": 0.055}, "adsorption energy": {"r²SCAN+rVV10": -0.747, "rev-vdW-DF2": -0.77, "RPBE": -0.436}}, "agreement_between_methods": ["The barrier for hopping spans 0.079 eV among these 3 methods, or 84% of their mean size.", "The adsorption energy spans 0.334 eV among these 3 methods, or 51% of their mean size.", "They agree on the sign of each energy that more than one of them gives."], "rates_per_second": {"about": "At 25, 100, 250 and 400 °C, for crossing one copy of that saddle from the site that its barrier counts from, by transition-state theory with no tunnelling or recrossing. Every method takes r²SCAN+rVV10's prefactors, which treat the adatom alone, on a held slab, as a quantum harmonic oscillator. The prefactors haven't been checked against measurements, and an error of 0.1 eV in a barrier changes a rate 49-fold at 25 °C and 5.6-fold at 400 °C.", "hopping, in the easiest direction": {"prefactor": "2.2e12, 2.2e12, 2.1e12, 2.1e12 (from vibrations of 1.8, 1.8 and 4.6 THz at the site, and 2.1 and 3.3 THz across the saddle)", "note": "The barrier is under 3 kT from 25 °C in RPBE, and from 100 °C in rev-vdW-DF2, and from 250 °C in r²SCAN+rVV10. The motion is then no longer by separate hops, and the rate is only a scale.", "r²SCAN+rVV10": "1.2e10, 3.3e10, 1.1e11, 2.1e11", "rev-vdW-DF2": "5.8e10, 1.2e11, 2.7e11, 4.3e11", "RPBE": "2.5e11, 3.9e11, 6.3e11, 8.3e11", "fastest_over_slowest": "22, 12, 5.8, 3.9"}}, "routes_in_r²SCAN+rVV10": {"barrier for hopping, in the easiest direction": "Routes of this height span the whole plane. On the corrected potential one of them has 1 move, of 3.0 Å, and advances by (3.0, 0.0) Å."}, "sites_and_saddles_in_r²SCAN+rVV10": {"lowest site": {"nearest_neighbours_A": "1 N at 2.46, 4 Ti at 3.40", "height_over_the_clean_slab's_outermost_atom_A": 2.5, "most_displaced_atom_of_the_slab": "N, by 0.04 Å", "adatom's_Bader_charge_e": 0.49, "adatom's_Hirshfeld_moment_muB": 0.34, "cell's_moment_muB": 0.7, "change_in_the_work_function_eV": -0.13, "atoms_around_the_adatom_A": "Na 0.00 0.00 0.00; N 0.00 0.00 -2.46; Ti 1.50 -1.50 -2.65; Ti -1.50 -1.50 -2.65; Ti -1.50 1.50 -2.65; Ti 1.50 1.50 -2.65; N 0.00 -2.99 -2.51; N -2.99 0.00 -2.51; N 2.99 0.00 -2.51; N 0.00 2.99 -2.51"}, "saddle of the hop": {"energy_over_the_lowest_site_eV": 0.134, "nearest_neighbours_A": "2 N at 2.98, 2 Ti at 3.15", "height_over_the_clean_slab's_outermost_atom_A": 2.61, "most_displaced_atom_of_the_slab": "N, by 0.03 Å", "adatom's_Bader_charge_e": 0.46, "adatom's_Hirshfeld_moment_muB": 0.34, "cell's_moment_muB": 0.54, "change_in_the_work_function_eV": -0.19, "adatom's_rough_share_of_the_motion_along_the_path": 0.99, "atoms_around_the_adatom_A": "Na 0.00 0.00 0.00; N 0.00 -1.49 -2.58; N 0.00 1.49 -2.58; Ti -1.51 0.00 -2.76; Ti 1.51 0.00 -2.76; N -2.99 -1.50 -2.62; N -2.99 1.50 -2.62; N 2.99 -1.50 -2.62; N 2.99 1.50 -2.62"}}, "clean_surface": {"work_function_eV": {"r²SCAN+rVV10": 2.79, "rev-vdW-DF2": 3.18, "RPBE": 2.71}, "top_layer's_d_band_centre_from_the_Fermi_level_eV": {"r²SCAN+rVV10": {"Ti": 0.83}}}, "free_atom": {"moment_muB": {"r²SCAN+rVV10": 1.0, "rev-vdW-DF2": 1.0, "RPBE": 1.0}}, "notes_on_the_results": {"doubts": ["For the lowest site and saddle of the hop, the program warned in r²SCAN+rVV10 that some electron density remains in the middle of the vacuum.", "For the clean slab, the program warned in r²SCAN+rVV10 that it couldn't rule out a lower magnetic state.", "For the lowest site and saddle of the hop, the program warned in r²SCAN+rVV10 that it couldn't confirm the electronic state as the lowest.", "For the lowest site and saddle of the hop, the program warned in rev-vdW-DF2 that some electron density remains in the middle of the vacuum.", "For the lowest site and saddle of the hop, the program warned in RPBE that some electron density remains in the middle of the vacuum."]}, "run_times": ["r²SCAN+rVV10 relaxation of a clean slab (72 atoms): 568 s on 16 vCPUs (AMD EPYC).", "search for sites and paths on the learned potential PET-MAD-S v1.6.0 (73 atoms): 46 s on 8 vCPUs (AMD EPYC).", "r²SCAN+rVV10 single points that steer the search in the DFT code, 3 runs (73 atoms): 98 to 262 s each on 16 vCPUs (AMD EPYC 9755, Intel Xeon 6975P-C).", "search for sites and paths on the learned potential PET-OMAD-S v1.0.0, corrected to the DFT points so far, 3 runs (73 atoms): 133 to 273 s each on 8 vCPUs (AMD EPYC).", "r²SCAN+rVV10 points that settle a minimum, and its search for lower states, in the DFT code (73 atoms): 2,535 s on 16 vCPUs (AMD EPYC).", "r²SCAN+rVV10 points that settle a saddle, and its search for lower states, in the DFT code (73 atoms): 15,305 s on 16 vCPUs (Intel Xeon).", "r²SCAN+rVV10 single point of a clean slab, with the search for lower states, in the DFT code (72 atoms): 603 s on 16 vCPUs (AMD EPYC).", "r²SCAN+rVV10 states of a free atom in the DFT code (1 atoms): 128 s on 8 vCPUs (Intel Xeon).", "r²SCAN+rVV10 single points for the adatom's vibrations in the DFT code, 2 runs (73 atoms): 505 to 714 s each on 16 vCPUs (AMD EPYC).", "rev-vdW-DF2 relaxation of a clean slab, 2 runs (72 atoms): 22 to 269 s each on 16 vCPUs (AMD EPYC).", "rev-vdW-DF2 single point of a clean slab, with the search for lower states, in the DFT code (72 atoms): 230 s on 16 vCPUs (AMD EPYC).", "rev-vdW-DF2 states of a free atom in the DFT code (1 atoms): 24 s on 8 vCPUs (AMD EPYC).", "rev-vdW-DF2 points that settle a minimum, and its search for lower states, in the DFT code (73 atoms): 314 s on 16 vCPUs (AMD EPYC).", "rev-vdW-DF2 points that settle a saddle, and its search for lower states, in the DFT code (73 atoms): 3,501 s on 16 vCPUs (Intel Xeon).", "RPBE relaxation of a clean slab, 2 runs (72 atoms): 26 to 219 s each on 16 vCPUs (AMD EPYC).", "RPBE single point of a clean slab, with the search for lower states, in the DFT code (72 atoms): 207 s on 16 vCPUs (AMD EPYC).", "RPBE states of a free atom in the DFT code (1 atoms): 34 s on 8 vCPUs (Intel Xeon).", "RPBE points that settle a minimum, and its search for lower states, in the DFT code (73 atoms): 1,545 s on 16 vCPUs (Intel Xeon).", "RPBE points that settle a saddle, and its search for lower states, in the DFT code (73 atoms): 5,394 s on 16 vCPUs (Intel Xeon)."]}